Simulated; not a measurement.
{"formula": "Y10Sn3Sb3", "space_group": "P-62m", "property": "optical response and colour of a metal", "method": {"name": "r²SCAN", "program": "dft", "known_error": "In our tests on 21 metals, its reflectance near 633 nm missed the measured one by 4 percentage points in the median, but by 19 to 28 in copper, TiN and AuAl₂, and in an earlier test by 38 in VN."}, "notes": ["The spectrum is that of independent particles, without local fields or spin–orbit coupling. The free electrons' damping isn't calculated, but taken as 0.1 eV. The transitions between bands are smeared by 0.1 eV, and their lifetimes, which would smooth peaks and dips, are left out.", "A reflectance is a flat surface's at normal incidence, and the colour is that of its mirror reflection in daylight. They and ε are means over polarisations. The film is free-standing and has that mean ε, and the sunlight is AM1.5G. The sphere is far smaller than the wavelength, and a value for a range is a mean over photon energy.", "The lowest plasmon is taken as the first energy at which ε₁ rises through zero with an ε₂ under 2, or under 5 if that zero is sharp. The strongest peak of energy loss can lie far higher. Over 8 eV ε₁ often grazes zero, so the plasmon can be many eV wide, and another zero could have counted. Its energy hasn't been tested against measurement."], "caution": "The crystal's structure or ground state is in some doubt; see the notes after the results.", "values": {"unscreened_plasma_energy_of_free_electrons_eV": 2.01, "least_unscreened_plasma_energy_over_polarisations_eV": 1.94, "polarisation_of_plasmon_and_onset": "none, as they are those of the mean ε", "lowest_plasmon_eV": 14.08, "interband_onset_eV": null, "reflectance_percent": {"450 nm": 43, "550 nm": 40, "633 nm": 47, "650 nm": 47}, "permittivity_at_633_nm": {"ε1": 3.4, "ε2": 16}, "interband_ε2": {"0.5 eV": 38, "0.75 eV": 24, "1 eV": 14, "1.25 eV": 12, "1.5 eV": 18, "2 eV": 15, "3 eV": 12, "5 eV": 9.5}, "colour_CIELAB": {"L*": 71, "a*": 4, "b*": -1, "C*": 4}, "sunlight_absorbed_by_an_opaque_piece_percent": 54, "daylight_through_a_10_nm_film_percent": 34, "width_of_hyperbolic_range_eV": 0.0, "absorption_of_a_small_sphere_in_water_um2_per_um3": {"400 to 700 nm": 15, "700 to 1350 nm": 6.0}, "mean_interband_ε2_from_800_to_2500_nm": 19}, "structure": {"cell": {"a": 8.96, "c": 6.474}, "sites": [["Y", "3f", 0.2431, 0, 0], ["Y", "3g", 0.7559, 0, 0.5], ["Y", "4h", "1/3", "2/3", 0.2505], ["Sn", "3f", 0.6088, 0, 0], ["Sb", "3g", 0.3898, 0, 0.5]], "relaxed_in": "r²SCAN", "starting_structure": "a calculated one from the Alexandria database"}, "ground_state": {"method": "r²SCAN", "program": "dft", "energy_above_hull_meV_per_atom": 0, "magnetic_order": "none", "kind_of_order_is_decided_in_this_method": false}, "notes_on_the_results": {"notes": ["The free electrons' plasma energy is 2.01 eV (1.9 across c and 2.1 along c). The mean ε₁ first rises through zero at 0.90 eV, but with an ε₂ of 18 that is too damped to count as a plasmon. The lowest zero that is sharp, or has little loss, is the plasmon at 14.08 eV.", "Up to 8 eV, the mean ε₂ of the transitions between bands has a local peak of 18 at 1.6 eV. It is already over 1 at 0.3 eV, the lowest energy that is looked at, so no onset is given. A clear window, in which it stays under 1 just above the plasmon, is looked for only where the plasmon lies under 5 eV.", "The absorption of a small sphere of it in water has no strong, clear peak between 0.5 and 5 eV, but rises to 52 μm² per μm³ by 5 eV. The sphere's plasmon needs ε₁ near −3.5 and a small ε₂.", "From 3.09 eV to 4.03 eV, ε₁ is negative for one polarisation and positive for another, and that is the widest of several such stretches. But to count as hyperbolic it has to be larger in size than ε₂ in both, and no such range is 0.05 eV wide. Within that stretch it comes nearest at 3.24 eV, where ε is 3.3 + 9.0i across c and −3.8 + 14i along c.", "The remaining notes are on the crystal's structure and ground state.", "The magnetic order is undecided, since the lowest states are too close to rank with confidence."]}, "run_times": {"this_property": ["r²SCAN single point with independent-particle optics (16 atoms, 175 k-points, 272 bands, k·p interpolation between the k-points): 3.5 min on 4 vCPUs (AMD EPYC)."]}}